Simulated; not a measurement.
{"formula": "CeNiGa2", "space_group": "Cmmm", "property": "relaxed structure and formation energy", "method": {"name": "r²SCAN", "program": "dft", "known_error": "On alloys and other crystals with few anions or none in our tests, it missed measured formation enthalpies by 0.05 eV per atom and volumes by 1.5% on average."}, "notes": ["A learned potential took the relaxation's first steps, and DFT finished it. No distortion of lower symmetry was looked for, except any that an order of spins or orbitals brings, so the crystal may be unstable against one.", "The hull is built from a list of measured and predicted phases of these elements, in the same method. Most of those were relaxed by a learned potential and then loosely by DFT, which in a few left the potential's cell as it was.", "In our tests the cohesive energies of 22 transition metals missed by 0.4 eV per atom on average, and a compound carries its elements' errors in proportion.", "The states at the Fermi level are averaged over about 0.1 eV.", "A label such as Ga1 counts that element's sites, in the structure's order.", "The formation energy is relative to fcc Ce, ferromagnetic fcc Ni and α-Ga.", "r²SCAN leaves the 4f electron of trivalent Ce at the Fermi level, which can make an insulator a metal. A partly filled 4f shell has several states in r²SCAN, and a calculation can end in one that is up to 0.1 eV per atom above the lowest.", "r²SCAN can give a metal moments that are too large, or that the real one lacks, and can choose the wrong order.", "The moment on Ce is the spin alone, without the orbital moment, which opposes the spin and is usually larger."], "caution": "Some of these results are doubtful; see the notes after them.", "structure": {"cell": {"a": 4.176, "b": 17.429, "c": 4.165}, "sites": [["Ce", "4i", 0, 0.3586, 0], ["Ni", "4j", 0, 0.0725, 0.5], ["Ga", "2a", 0, 0, 0], ["Ga", "2c", 0.5, 0, 0.5], ["Ga", "4j", 0, 0.2096, 0.5]], "relaxed_in": "r²SCAN", "before_relaxation": {"source": "a calculated one from the Materials Project", "space_group": "Cmmm", "cell": {"a": 4.169, "b": 17.419, "c": 4.142}, "sites": [["Ce", "4i", 0, 0.3588, 0], ["Ni", "4j", 0, 0.0728, 0.5], ["Ga", "2a", 0, 0, 0], ["Ga", "2c", 0.5, 0, 0.5], ["Ga", "4j", 0, 0.2099, 0.5]]}}, "values": {"formation_energy_eV_per_atom": -0.645, "energy_above_hull_meV_per_atom": 0, "cohesive_energy_eV_per_atom": 4.22, "band_gap_eV": 0.0, "states_at_fermi_level_per_eV_per_atom": 0.79, "unenhanced_sommerfeld_coefficient_mJ_per_K2_per_mol_of_atoms": 1.86, "density_g_per_cm3": 7.41, "volume_Å3_per_atom": 18.94, "magnetic_order": "antiferromagnetic", "kind_of_order_is_decided_in_this_method": false, "net_moment_μB_per_formula_unit": 0.0, "dimensions_of_bonding": 3, "is_polar": false, "nearest_neighbours_Å": {"Ni–Ga": 2.39, "Ce–Ga": 3.18}, "neighbours": {"Ce": "10 Ga (4 at 3.18, 4 at 3.23 and 2 at 3.33 Å) and 4 Ni at 3.18 Å", "Ni": "5 Ga (1 at 2.39 and 4 at 2.44 Å), 1 Ni at 2.53 Å and 4 Ce at 3.18 Å", "Ga1": "4 Ni at 2.44 Å, 4 Ga at 2.95 Å and 4 Ce at 3.23 Å", "Ga2": "4 Ni at 2.44 Å, 4 Ga at 2.95 Å and 4 Ce at 3.23 Å", "Ga3": "1 Ni at 2.39 Å, 2 Ga at 2.52 Å and 6 Ce (4 at 3.18 and 2 at 3.33 Å)"}, "lowest_mixture_of_other_formulas": [{"formula": "Ce2Ni3Ga5", "space_group": "Ibam", "share_of_atoms": 0.625, "formation_energy_eV_per_atom": -0.609, "structure_is_from": "OQMD"}, {"formula": "CeGa2", "space_group": "I4_1/amd", "share_of_atoms": 0.188, "formation_energy_eV_per_atom": -0.733, "structure_is_by_analogy": true}, {"formula": "CeNiGa", "space_group": "P-62m", "share_of_atoms": 0.188, "formation_energy_eV_per_atom": -0.602, "structure_is_from": "the Materials Project"}], "energy_above_that_mixture_meV_per_atom": -15}, "notes_on_the_results": {"notes": ["Another structure of this formula, one from OQMD in space group Cmcm, lies 8 meV per atom above the crystal.", "The relaxed crystal is itself among the listed phases, one from the Materials Project, and the Materials Project or the COD lists a sample in its space group.", "The magnetic order is undecided, since the lowest states are too close to rank with confidence.", "A distortion to a lower symmetry strains the crystal by up to 0.2%, which is averaged out in the structure that is given."]}, "run_times": {"relaxation_and_ground_state": ["r²SCAN single point, 12 runs: from 23 s (8 atoms, 320 k-points, light settings) to 9.1 min (16 atoms, 192 k-points, spin-polarised, light settings) on 4 vCPUs, summing to 36 min.", "r²SCAN single point, 10 runs (spin-polarised): from 26 s (16 atoms, 160 k-points, light settings) to 5.4 min (8 atoms, 576 k-points) on 16 vCPUs, summing to 20 min.", "r²SCAN single point, 3 runs (16 atoms, spin-polarised): from 16 s to 75 s (both of those: 192 k-points, light settings) on one H100 GPU, summing to 2.3 min.", "r²SCAN relaxation (8 atoms, 270 k-points, spin-polarised, 6 steps): 2.2 min on 4 vCPUs (AMD EPYC 9R45).", "r²SCAN relaxation, 2 runs (16 atoms, spin-polarised): 4.3 min (147 k-points, 6 steps) and 8.8 min (288 k-points, 4 steps) on 16 vCPUs (AMD EPYC).", "r²SCAN single point with band energies (8 atoms, 576 k-points, bands at 396 k-points, spin-polarised): 28 s on one H100 GPU.", "Together these used 11 vCPU-hours and 2.8 min of an H100."]}}